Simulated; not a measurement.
{"formula": "PuAs", "space_group": "Pm-3m", "property": "relaxed structure and formation energy", "method": {"name": "r²SCAN", "program": "dft", "known_error": "On compounds of Pa to Cm in our tests, with or without rVV10, it missed over 50 measured formation enthalpies by 0.07 to 0.08 eV per atom and 147 volumes by 2.2% on average."}, "notes": ["A learned potential took the relaxation's first steps, and DFT finished it. No distortion of lower symmetry was looked for, except any that an order of spins or orbitals brings, so the crystal may be unstable against one.", "The values with spin–orbit coupling rest on a further run, with no atom moved and the spins started along c. All the others leave it out. With Pa to Cm we haven't tested the coupling's effect on the formation energy against measurement, and it can differ much between functionals and between programs.", "The hull is built from a list of measured and predicted phases of these elements, in the same method. Most of those were relaxed by a learned potential and then loosely by DFT, which in a few left the potential's cell as it was.", "In our tests the cohesive energies of Th to Cm missed by up to 1 eV per atom.", "The density takes Pu's mass number as 244.", "The states at the Fermi level are averaged over about 0.1 eV.", "A real form can lie above another if it is made at high pressure or temperature. DFT can also misrank two forms, as r²SCAN puts rutile above anatase, and hcp Co above bcc.", "A partly filled 5f shell has several states in r²SCAN, and a calculation can end in one that is up to 0.1 eV per atom above the lowest, with another gap and another ranking of the magnetic orders. In our tests, r²SCAN's volumes for metals with moments on plutonium ran from 6% too small to 10% too large.", "The moments on plutonium are the spins alone, without the orbital moment, which opposes the spin and is usually as large or larger. The real moments on plutonium, and their order, may be quite different, and in many such metals they vanish. With five 5f electrons plutonium's real moment is about 1 μB at most, and with six it is zero, so a larger spin here doesn't mean a larger real moment.", "Plutonium has no stable isotope, so this crystal is radioactive.", "DFT can miss strong correlation in the 5f bands of plutonium, so the real states at the Fermi level may be quite different.", "r²SCAN can give a metal moments that are too large, or that the real one lacks, and can choose the wrong order."], "caution": "Some of these results are doubtful; see the notes after them.", "values": {"formation_energy_eV_per_atom": -1.168, "energy_above_hull_meV_per_atom": 246, "cohesive_energy_eV_per_atom": 4.22, "band_gap_eV": 0.0, "states_at_fermi_level_per_eV_per_atom": 0.76, "unenhanced_sommerfeld_coefficient_mJ_per_K2_per_mol_of_atoms": 1.79, "density_g_per_cm3": 11.55, "volume_Å3_per_atom": 22.93, "magnetic_order": "antiferromagnetic", "kind_of_order_is_decided_in_this_method": true, "net_moment_μB_per_formula_unit": 0.0, "formation_energy_with_spin_orbit_eV_per_atom": -1.116, "band_gap_with_spin_orbit_eV": 0.0, "states_at_fermi_level_with_spin_orbit_per_eV_per_atom": 1.41, "dimensions_of_bonding": 3, "is_polar": false, "nearest_neighbours_Å": {"Pu–As": 3.1}, "neighbours": {"Pu": "8 As at 3.10 Å and 6 Pu at 3.58 Å [PuAs₈ cube]", "As": "8 Pu at 3.10 Å"}, "lowest_mixture_of_other_formulas": [{"formula": "Pu4As3", "space_group": "I-43d", "share_of_atoms": 0.5, "formation_energy_eV_per_atom": -1.313, "structure_is_by_analogy": true}, {"formula": "Pu3As4", "space_group": "I-43d", "share_of_atoms": 0.5, "formation_energy_eV_per_atom": -1.16, "structure_is_by_analogy": true}], "energy_above_that_mixture_meV_per_atom": 69}, "measured": ["Measured on PuAs (NaCl type, Fm-3m): density 10.39 g/cm³ (X-ray density, X-ray diffraction).", "Measured on PuAs (NaCl type, Fm-3m): saturation moment per atom 0.175 μB (extrapolated to 0 K).", "Measured on PuAs (Fm-3m): saturation moment per atom 0.175 μB."], "structure": {"cell": {"a": 3.579}, "sites": [["Pu", "1a", 0, 0, 0], ["As", "1b", 0.5, 0.5, 0.5]], "relaxed_in": "r²SCAN", "before_relaxation": {"source": "a calculated one from the Materials Project", "left_out_as_compressed": true, "compared_with": "the relaxed cell, which is over 3% larger"}}, "notes_on_the_results": {"notes": ["Through its 8 As, Pu shares faces with 6 Pu, edges with 12 Pu, and corners with 8 Pu.", "The formation energy is relative to distorted δ-Pu (not its usual form, antiferromagnetic in r²SCAN, unlike the real metal) and black As (not its usual form).", "The crystal lies 246 meV per atom above another structure of this formula, one from the Materials Project in space group Fm-3m. That structure has a formation energy of −1.414 eV per atom and 26.5 Å³ per atom, and is listed with 2 atoms in its primitive cell. On its own mesh of k-points, that structure's gap is zero in r²SCAN (a full calculation may find another magnetic order, and a gap that differs by about 1 eV). The Materials Project or the COD lists a sample in that space group.", "The relaxed crystal is itself among the listed phases, one from the Materials Project, and the Materials Project or the COD lists a sample in its space group.", "In its magnetic order, a distortion strains the crystal by up to 2.0%, which is averaged out in the structure that is given.", "Spin–orbit coupling's change in the states at the Fermi level is so large that it may come from a sharp peak in the density of states, and is then unreliable."]}, "run_times": {"relaxation_and_ground_state": ["r²SCAN single point, 7 runs (spin-polarised): from 5 s (2 atoms, 256 k-points) to 45 s (4 atoms, 1,024 k-points, light settings) on 4 vCPUs (AMD EPYC), summing to 2.1 min.", "r²SCAN relaxation, 3 runs (spin-polarised): from 35 s (2 atoms, 2,048 k-points, 5 steps) to 55 s (2 atoms, 4,394 k-points, 4 steps) on 4 vCPUs (AMD EPYC), summing to 2.4 min.", "r²SCAN relaxation, 2 runs (4 atoms, 2,366 k-points, spin-polarised, 4 steps): 42 to 71 s each on 16 vCPUs (AMD EPYC).", "r²SCAN single point with band energies (4 atoms, 2,366 k-points, bands at 234 k-points, spin-polarised): 23 s on 16 vCPUs (AMD EPYC).", "r²SCAN single point with density of states (4 atoms, 1,600 k-points, spin-polarised): 48 s on 4 vCPUs (AMD EPYC).", "r²SCAN+SOC single point with density of states (4 atoms, 1,600 k-points): 1.9 min on 16 vCPUs (AMD EPYC).", "Together these used 89 vCPU-minutes."]}}